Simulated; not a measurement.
{"formula": "ScPd3Zn2", "space_group": "Cmmm", "property": "plasma frequency and Fermi velocity", "method": {"name": "r²SCAN", "program": "The DFT code and BoltzTraP2 26.3.1", "known_error": "In our tests on 28 metals, its plasma frequencies missed the measured ones by 13% in the median and were mostly too high, most of all in the magnets Fe and FeSn, at 1.7 and 2.6 times the measured."}, "notes": ["BoltzTraP2 interpolated the bands from 961 irreducible k-points. The sums over the Fermi surface are at 300 K, without spin–orbit coupling. The plasma frequency is Drude's, unscreened. All electrons are taken to have one mean free path λ, which isn't calculated. Correlations that make electrons heavier are left out."], "structure": {"cell": {"a": 4.111, "b": 12.174, "c": 3.607}, "sites": [["Sc", "2a", 0, 0, 0], ["Pd", "2c", 0.5, 0, 0.5], ["Pd", "4j", 0, 0.1698, 0.5], ["Zn", "4i", 0, 0.3309, 0]], "relaxed_in": "r²SCAN", "starting_structure": "a calculated one, made by putting other elements into a structure from the Materials Project or the Crystallography Open Database and relaxing it with the learned potential PET-OMat"}, "values": {"plasma_frequency_eV": 4.23, "rms_fermi_velocity_1e5_m_per_s": 6.3, "resistivity_times_mean_free_path_1e-16_ohm_m2": 18.6, "lowest_plasma_frequency_eV": 2.73, "highest_plasma_frequency_eV": 5.77, "resistivity_times_mean_free_path_along_best_axis_1e-16_ohm_m2": 10.5, "resistivity_times_mean_free_path_along_worst_axis_1e-16_ohm_m2": 40.4}, "ground_state": {"method": "r²SCAN", "program": "dft", "energy_above_hull_meV_per_atom": 15, "magnetic_order": "none"}, "notes_on_the_results": {"notes": ["The plasma frequency is 5.77 eV along c, 3.60 along a and 2.73 along b, with a root mean square of 4.23. On their own k-mesh, these sums have 0.26 states per eV and atom at the Fermi level.", "The resistivity times λ is 10.5 × 10⁻¹⁶ Ω m² along c, 24.0 along a and 40.4 along b, with a harmonic mean of 18.6."]}, "run_times": {"this_property": ["r²SCAN single point with band energies, 3 runs (6 atoms, 480 k-points): from 18 s (bands at 149 k-points) to 32 s (bands at 320 k-points) on 4 vCPUs (AMD EPYC), summing to 77 s.", "r²SCAN single point with band energies, 2 runs (6 atoms, 480 k-points): 7 s (bands at 375 k-points) and 9 s (bands at 961 k-points) on 16 vCPUs (AMD EPYC).", "BoltzTraP2, band interpolation and Boltzmann transport, 3 runs (6 atoms, 4 bands): from 7 s (149 irreducible k-points) to 12 s (961 irreducible k-points) on 4 vCPUs (AMD EPYC), summing to 27 s.", "Together these used 11 vCPU-minutes."]}}